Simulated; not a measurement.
{"formula": "La5CoIn", "space_group": "P4/mmm", "property": "electric field gradients and quadrupole couplings", "method": {"name": "r²SCAN", "program": "dft", "known_error": "In our tests on 74 crystals, none a known magnet or with a U, 83 quadrupole couplings lay typically 10% from the measured ones, but small ones can be far off, and in four salts with nearly degenerate d orbitals Fe's Mössbauer splittings were mostly 1.6 to 3 times too large."}, "notes": ["The gradients are for atoms at rest. Vzz is the tensor's principal value of largest size. A coupling is the size of eQVzz/h, for the isotope's tabulated quadrupole moment Q (Stone, IAEA, INDC(NDS)-0833, 2021). A site's number counts its element's sites in the structure's order.", "Spin–orbit coupling is left out, which can move the gradients at and beside In. In our tests it moved some heavy elements' by next to nothing, and Bi's in Bi₂Se₃ by over half.", "The gradients are those of the magnetic state, whose order, uneven filling of the orbitals or slight distortion can give a site a gradient or an asymmetry that the structure's symmetry forbids. Where it makes a site's atoms differ, the largest is given. An NQR line leaves out the hyperfine field of that order, which would split it.", "The remaining notes are on the crystal's structure and ground state.", "r²SCAN puts the magnetic metals Cr, Fe and Co too low in energy beside many of their compounds, so one that has been made can seem unstable, most of all where that element is among its competing phases.", "r²SCAN can give a metal moments that are too large, or that the real one lacks, and can choose the wrong order."], "caution": "Some of these results are doubtful; see the notes after them.", "structure": {"cell": {"a": 5.083, "c": 8.247}, "sites": [["La", "1a", 0, 0, 0], ["La", "4i", 0, 0.5, 0.307], ["Co", "1b", 0, 0, 0.5], ["In", "1c", 0.5, 0.5, 0]], "relaxed_in": "r²SCAN", "starting_structure": "a calculated one from the Alexandria database"}, "values": {"sites": {"La1": {"Vzz_1e21_V_per_m2": 13.3, "asymmetry": 0.0, "isotope": "139La", "quadrupole_coupling_size_MHz": 66.4, "highest_NQR_line_MHz": 14.2}, "La2": {"Vzz_1e21_V_per_m2": -2.61, "asymmetry": 0.39, "isotope": "139La", "quadrupole_coupling_size_MHz": 13.0, "highest_NQR_line_MHz": 2.75}, "Co": {"Vzz_1e21_V_per_m2": -0.11, "asymmetry": 0.0, "isotope": "59Co", "quadrupole_coupling_size_MHz": 1.11, "highest_NQR_line_MHz": 0.237}, "In": {"Vzz_1e21_V_per_m2": -0.84, "asymmetry": 0.0, "Vzz_axis": "along c", "isotope": "115In", "quadrupole_coupling_size_MHz": 15.7, "highest_NQR_line_MHz": 2.62}}}, "ground_state": {"method": "r²SCAN", "program": "dft", "energy_above_hull_meV_per_atom": 64, "magnetic_order": "antiferromagnetic"}, "notes_on_the_results": {"notes": ["By Löwdin's projections, In's p orbital along the axis of Vzz holds 0.83 electrons, and the two across it 0.80 each on average. These counts move charge from anions to cations, so they compare only between sites with like neighbours, and to about 0.03 electron. In our tests an imbalance of under 0.2 electron followed the gradient poorly.", "At La1, La2 and Co, a coarser mesh of k-points may change the gradient by up to a quarter, or by 0.04 × 10²¹ V/m² where it is small."]}, "run_times": {"this_property": ["r²SCAN single point with electric field gradients, 2 runs (14 atoms, spin-polarised): 33 s (200 k-points) and 53 s (490 k-points) on 16 vCPUs (AMD EPYC).", "r²SCAN single point (14 atoms, 200 k-points, spin-polarised): 38 s on 16 vCPUs (AMD EPYC).", "Together these used 33 vCPU-minutes."]}}